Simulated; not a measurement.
{"formula": "LuMnPO", "space_group": "Pmc2_1", "property": "magnetocrystalline anisotropy and orbital moments", "method": {"name": "r²SCAN with spin–orbit coupling, in the projected form, by second variation, without the spins' canting", "program": "dft", "known_error": "On insulators with first-row d³ or high-spin d⁵ ions in our tests, it missed the measured anisotropy by up to 0.35 meV per magnetic atom. On eight of those in the DFT code, second variation missed by up to 0.13 meV, which was half of that crystal's measured value, and gave the wrong sign for one with a tiny anisotropy. r²SCAN has no unique form for spins that can tilt. On 60 random magnets with small cells, in the DFT code but with older PAW data and coarser k-meshes, the spin–orbit part in its multicollinear form, which we trust less, differed from the projected form's by a median of 21%, and had the other sign for 6."}, "notes": ["The anisotropy is for 0 K, and includes the dipolar energy. We haven't tested the orbital moments against measurements.", "The remaining notes are on the crystal's structure and ground state.", "r²SCAN can choose the wrong magnetic order, or give one to a crystal that really has none."], "caution": "Some of these results are doubtful; see the notes after them.", "values": {"anisotropy_constant_MJ_per_m3": 0.11, "anisotropy_energy_meV_per_magnetic_atom": 0.049, "easy_axis": "a", "hard_axis": "c", "direction_is_clear_of_the_known_error": false, "orbital_moments_μB": {"spins along a": {"Mn": 0.004}, "spins along b": {"Mn": 0.003}}}, "structure": {"cell": {"a": 3.759, "b": 5.84, "c": 6.36}, "sites": [["Lu", "2a", 0, 0.0462, 0], ["Mn", "2b", 0.5, 0.3847, 0.3536], ["P", "2b", 0.5, 0.2201, 0.7265], ["O", "2a", 0, 0.2531, 0.2811]], "relaxed_in": "r²SCAN", "starting_structure": "a calculated one from the Open Quantum Materials Database"}, "ground_state": {"method": "r²SCAN", "program": "dft", "energy_above_hull_meV_per_atom": 299, "magnetic_order": "antiferromagnetic"}, "notes_on_the_results": {"notes": ["In the calculated order, spins are opposed in all of the Mn–Mn pairs at 3.45 Å and in all at 3.76 Å. The real crystal's pattern can be another.", "Spin–orbit coupling is added to the collinear state by second variation. In r²SCAN the spin moments within atomic spheres are Mn ±3.87 μB. Without spin–orbit coupling, and on a rough k-mesh, the gap is about 0.1 eV.", "The easiest direction comes out as a. Spins along b cost 0.049 meV per magnetic atom more, and along c, the hardest, 0.090. The barrier between the first two is K = 0.112 MJ/m³, to within about 0.010 from the k-points and their smearing. K is less than semilocal functionals usually miss by in an insulator, so which direction is easier isn't settled.", "In meV per magnetic atom, the energy along b less that along a is made of +0.067 from spin–orbit coupling in second variation and −0.018 from the dipolar fields between the atoms (without a sample's shape). Half the change in each element's spin–orbit energy is Lu +0.004, Mn +0.067, P +0.010, O −0.012. That splits what two elements cause together equally between them, and would add up to the first part if second order were exact.", "Orbital moments are means over a site's atoms, projected on orthogonalised (Löwdin) atomic orbitals, in second variation, and positive where parallel to the atom's spin.", "The dipolar part is summed over the spin density of the run without spin–orbit coupling. It leaves out each atom's field on itself, taking an atom to be all the points that lie nearest to it. With touching spheres as the atoms, it would be −0.030 meV per magnetic atom, in place of −0.018.", "In its projected form, r²SCAN sees the spin density only along the direction that is being tested, so a tilt of the spins away from that direction has no exchange field. Symmetry lets the spins cant when they lie along some of these directions. The projected form leaves out the energy of that canting, which can exceed the whole anisotropy, and reverse its sign. Second variation in the multicollinear form, which includes canting but can also give an ion a false anisotropy, above all one of spin ½, would make the whole energy along b less that along a +0.063 meV per magnetic atom, in place of +0.049.", "The finest k-mesh has 512 points, with a smearing of 0.05 eV. The directions are compared by their free energies at that smearing. The PAW data and the cutoff, of 594 eV, are the defaults of the DFT code.", "The remaining notes are on the crystal's structure and ground state.", "The crystal lies 299 meV per atom above another structure of this formula, one from OQMD in space group P4/nmm.", "Without a U, the gap in r²SCAN of a compound with moments on an open d shell can be several times too narrow."]}, "run_times": {"this_property": ["r²SCAN single point (16 atoms, 64 k-points, spin-polarised): 22 s on 8 vCPUs (Intel Xeon).", "NumPy and SciPy, dipolar sum over the spin density: 7 s on 8 vCPUs (Intel Xeon).", "r²SCAN single point with force-theorem magnetic anisotropy, continued from the converged state, 3 runs (16 atoms, 64 k-points, spin-polarised): from 2.9 min to 15 min (512-point k-mesh for the non-self-consistent bands) on 8 vCPUs (Intel Xeon), summing to 26 min.", "Together these used 3.5 vCPU-hours."]}}